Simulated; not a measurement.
{"fragment": "Mo(CO)4", "formula": "MoC4O4", "face": "tetragonal MoSi₂(110)", "about": "Part of a network of reactions for the thermal atomic layer deposition of MoSi2 on itself. The slab was cut from the crystal at rev-vdW-DF2's lattice (a = 3.215, c = 7.867 Å), and is 6.8 Å thick, with its lowest 50% of atoms held and Mo and Si outermost. In rev-vdW-DF2 its surface energy is 8% above that of the lowest face that was tried, (112), at chemical potentials midway between those of the film's equilibria with its two neighbouring solids. In rev-vdW-DF2's tests of this slab with Cl, CO and an adatom, a finer k-mesh than the energies' moved an energy of adsorption by up to 0.005 eV (0.2%), a wider cell (where the site was the same) by 0.007 eV (0.3%), and more held layers by 0.04 eV (2.1%), where the percentages are of those energies' mean size. The film is taken to be this form of the crystal, though it may grow in another, or be amorphous.", "method": "Plane-wave PAW DFT. rev-vdW-DF2 made the structures and vibrations, from starts that learned potentials proposed, and r²SCAN+rVV10, optB88-vdW and RPBE are single points on those structures. optB88-vdW is close kin to rev-vdW-DF2, so their agreement shows little, and RPBE has no dispersion, so it binds large fragments too weakly. A star marks what is adsorbed. Each fragment is alone in its cell on a clean face, where a film that grows is crowded and rough. Energies are electronic, with no zero-point energy unless they say so. The slab is Mo28Si56, with its lowest 42 atoms held, in a cell of 1.25 nm² by 25 Å, with a dipole correction. Its k-mesh is 2×2 shifted for structures and 3×3 for energies, which are extrapolated from a Gaussian smearing of 0.2 eV. Each energy had a search for lower electronic states. rev-vdW-DF2's also tested for a magnet, and the other methods have spin only where it found one. Free molecules and solids were relaxed in rev-vdW-DF2 too, in cells and meshes of their own, and each method has one cutoff for them and the slab. Atoms count as bonded within 1.22 times the sum of their covalent radii plus 0.1 Å, and hollows of different stacking aren't told apart. Wavenumbers are with the slab held still, so by the reduced mass the stretch of a bond to one of its atoms is too low, by up to about half where that atom is much the lighter.", "search": "The learned potential PET-MAD relaxed 112 starts, which were made by docking it at random sites. It then tried 96 changes to the lowest. Another learned potential relaxed 144 more starts. DFT relaxed 6 of the proposed structures. Its state came from none of those searches' starts, but from a second search or a saddle's descent.", "known_errors": ["Against 9 binding energies of H, O and small molecules on Ru, Rh and Ir, derived from measurements, the mean absolute error was 0.33 eV (29% of the mean size) in rev-vdW-DF2, 0.49 (43%) in r²SCAN+rVV10, 0.33 (29%) in optB88-vdW and 0.29 (25%) in RPBE. In rev-vdW-DF2, all of them were too strong. RPBE's error is mostly that of NH₃ and two alkanes, which it binds too weakly or not at all. In rev-vdW-DF2, 7 differences between them of over 0.2 eV (0.61 on average) were 25% off, and 100% had the right sign. So rev-vdW-DF2 missed our pass mark (0.2 eV and 25%, with differences under 50% off and 85% right in sign). Trends between faces are barely tested. No measured case had a halogen, a precursor or a large ligand, or was on Mo or a compound.", "In all 26 whole reactions that were checked against tabulated enthalpies (of metal halides, carbonyls and RuO₄), all four methods put the way from the gaseous precursor to the film too far uphill, by a mean 1.6 to 1.9 eV a molecule (47% to 57% of the mean size). Their spread doesn't show this error, and how it's shared among the steps is unknown.", "A random 75 early fragments were searched again, about three times as hard and from another seed. In rev-vdW-DF2 that found a state over 0.1 eV lower (3% of a mean formation energy) in 6 of them, by at most 0.8 eV. The larger ones among them had had about 50 to 65 starts on PET-MAD, where later ones have 112."], "first_starts_that_became_something_else_on_PET-MAD": {"Mo(CO)3* + CO*": 16, "Mo(OCCO)(CO)2*": 1, "Mo(OCCO)2*": 1, "Mo(CO)2* + 2 CO*": 1}, "formation_energy_eV": {"reaction": "Mo(solid) + 4 CH4(g) + 4 H2O(g) → Mo(CO)4* + 12 H2(g)", "rev-vdW-DF2": 5.02, "r²SCAN+rVV10": 5.94, "optB88-vdW": 4.67, "RPBE": 6.96, "range": "2.29 eV, 41% of their mean size (1.27 eV without RPBE)", "signs": "agree"}, "in_rev-vdW-DF2": {"bonded": "Mo to 2 Mo and 2 Si; C to 1 Mo (×3); C to 1 Si; O to 1 Mo (×2)", "bonds_to_the_slab_Å": {"Mo1–Si(s)": [2.49, 2.58], "Mo1–Mo(s)": [3.1, 3.12], "C2–Mo(s)": [1.99], "C4–Si(s)": [2.35], "O5–Mo(s)": [2.55], "C6–Mo(s)": [2.5], "O7–Mo(s)": [2.4], "C8–Mo(s)": [1.98]}, "own_bonds_Å": {"Mo1–C2": 2.33, "Mo1–O3": 2.54, "C2–O3": 1.2, "Mo1–C4": 1.92, "C4–O5": 1.2, "Mo1–C6": 1.94, "C6–O7": 1.21, "Mo1–O9": 2.4, "C8–O9": 1.2}, "bader_charge_e": -1.46, "bader_charges_e": {"Mo1": 1.01, "C2": 0.47, "O3": -1.11, "C4": 0.58, "O5": -1.15, "C6": 0.49, "O7": -1.15, "C8": 0.57, "O9": -1.17}, "work_function_eV": {"clean": 4.45, "with_it": 5.13}, "d_band_centre_of_the_bonded_atoms_when_clean_eV": -0.11, "largest_move_of_a_slab_atom_Å": 0.16, "wavenumbers_cm-1": "80 85 95 107 118 132 141 166 179 185 212 383 398 411 421 427 430 465 473 485 492 530 580 1626 1666 1706 1722", "poses_and_their_eV_above_it_on_the_structures_mesh": [["Mo to 2 Mo and 2 Si; C to 1 Mo (×3); C to 1 Si; O to 1 Mo (×2)", 0.0], ["Mo to 2 Mo and 2 Si; C to 1 Mo (×2); C to 1 Si; O to 1 Mo", 0.02], ["Mo to 2 Mo and 2 Si; C to 1 Mo; C to 1 Si; O to 1 Mo", 0.63], ["Mo to 2 Mo and 2 Si; C to 1 Si; O to 1 Mo; C to 1 Mo", 0.65], ["Mo to 2 Mo and 2 Si; C to 1 Mo; C to 1 Si; O to 1 Mo", 0.66]], "structure_Å": "Mo1 0.00 0.00 2.11; C2 0.53 2.27 1.99; O3 0.53 2.24 3.19; C4 -1.90 0.25 2.25; O5 -3.08 0.42 2.35; C6 -0.34 -1.87 2.51; O7 -0.62 -3.03 2.34; C8 3.05 -0.47 1.75; O9 2.32 -0.23 2.66; Si(s) 1.28 -0.30 -0.11; Si(s) -1.28 0.23 -0.01; Mo(s) -0.41 -2.31 0.06; Mo(s) 0.49 2.21 0.00; Mo(s) -3.81 0.69 -0.08; Mo(s) 3.82 -0.79 -0.04"}, "notes_on_the_results": {"doubts": ["It has a ligand that touches its Mo only by another atom than the usual C, which is 3.11 Å away."]}, "run_times": ["a search for a fragment's poses with the learned potential PET-MAD (93 atoms): 1,317 s on 16 vCPUs (Intel Xeon).", "relaxations with a learned potential, and not DFT (93 atoms): 36 s on one shared H100.", "rev-vdW-DF2 relaxation of a slab, 7 runs (84 to 93 atoms): 23 to 454 s each on 16 vCPUs (AMD EPYC, Intel Xeon).", "rev-vdW-DF2 single point on a slab, with a search for lower electronic states, 4 runs (84 to 93 atoms): 23 to 553 s each on 16 vCPUs (AMD EPYC, Intel Xeon).", "r²SCAN+rVV10 single point on a slab, with a search for lower electronic states, 2 runs (84 to 93 atoms): 89 to 167 s each on 16 vCPUs (AMD EPYC).", "optB88-vdW single point on a slab, with a search for lower electronic states, 2 runs (84 to 93 atoms): 34 to 65 s each on 16 vCPUs (AMD EPYC).", "RPBE single point on a slab, with a search for lower electronic states, 2 runs (84 to 93 atoms): 37 to 56 s each on 16 vCPUs (AMD EPYC).", "rev-vdW-DF2 force constants of an adsorbate by finite differences in the DFT code, 2 runs (93 atoms): 507 to 678 s each on 16 vCPUs (Intel Xeon)."]}